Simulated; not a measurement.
{"formula": "SrSeO4", "space_group": "I4_1/a", "property": "spin–orbit splittings at the band edges", "method": {"name": "r²SCAN with spin–orbit coupling", "program": "our DFT code", "known_error": "In our tests on 11 semiconductors with no atom heavier than tellurium, r²SCAN's split-off energies were typically 5% under the measured ones (in Carrier and Wei, arXiv:cond-mat/0403409), while its gaps are usually too narrow, and its spin splittings have had only one test against measurement (Sakano et al., arXiv:1205.3005)."}, "notes": ["The bands, and so the gap, were made self-consistent with spin–orbit coupling, with no atom moved.", "The crystal has an inversion, which with time reversal keeps every level twofold, so no band's spins are split.", "Coordinates of k are in the reciprocal axes of the conventional cell.", "The remaining notes are on the crystal's structure and ground state.", "The gap in r²SCAN is typically 20 to 30% too narrow, by our tests."], "values": {"r²SCAN_gap_without_the_coupling_eV": 4.57, "r²SCAN_gap_with_the_coupling_eV": 4.57, "valence_top_at": "near k = (0.22, 0.14, 0)", "conduction_bottom_at": "Γ", "valence_spin_splitting_meV": 0, "valence_spin_splitting_coefficient_α_eV_Å": 0, "conduction_spin_splitting_meV": 0, "conduction_spin_splitting_coefficient_α_eV_Å": 0}, "structure": {"origin_choice": 2, "cell": {"a": 5.237, "c": 12.178}, "sites": [["Sr", "4a", 0, 0.25, 0.125], ["Se", "4b", 0, 0.25, 0.625], ["O", "16f", 0.1157, 0.0142, 0.6994]], "relaxed_in": "r²SCAN", "starting_structure": "a guess, made by putting other elements into another crystal's structure, and relaxing or resizing it with learned potentials"}, "ground_state": {"method": "r²SCAN", "program": "our DFT code", "energy_above_hull_meV_per_atom": 9, "magnetic_order": "none"}, "repeats": [{"of": "a study of the band edges with spin–orbit coupling", "report": ["VASP calculated the crystal again in r²SCAN with spin–orbit coupling, self-consistently and with no atom moved. VASP's levels were taken at the k-points of our DFT code's edges. The bands without the coupling are our DFT code's.", "Band gap with the coupling: 4.56 eV, indirect, from a point near k = (0.22, 0.14, 0) to Γ. At the conduction edge's k-point the direct gap is only 87 meV wider. Here k is in the reciprocal axes of the conventional cell.", "Without the coupling, neither edge is a threefold level that lies clear of the other bands, so no split-off energy is given.", "The crystal has an inversion, which with time reversal keeps every level twofold, so no band's spins are split."]}], "notes_on_the_results": {"notes": ["Without the coupling, neither edge is a threefold level that lies clear of the other bands, so no split-off energy is given.", "The remaining notes are on the crystal's structure and ground state.", "The crystal lies 9 meV per atom above another structure of this formula, a measured one (COD 9014342) in space group P2_1/c."]}, "run_times": {"this_property": ["Our DFT code, r²SCAN+SOC single point with band energies (12 atoms, 75 k-points, with a search for the band edges over many further k-points): 11 s on 16 vCPUs (AMD EPYC)."]}}